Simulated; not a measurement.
{"property": "formation energy and charge levels of a defect in a 2D semiconductor or insulator", "host": "monolayer SnS₂ (1T)", "formula": "SnS2", "defect": "Ta on a site of S", "symbol": "Ta_S", "series": ["Atoms on a site of S, in monolayer SnS₂, with what is put in changing", "Monolayers with Ta on the site of an anion, with the host changing"], "method": "Plane-wave PAW DFT in our DFT code, on a free-standing monolayer that repeats only in its plane, with no symmetry and no vibrations. r²SCAN+rVV10 made 79 rough relaxations in a cell of 36 sites at one k-point, from different sites, remade bonds, random moves and net spins, and from the lowest neutral shapes among 120 relaxations in a learned potential. The search had no starts from the learned potential PET-MAD. In 3,051 other cases its starts gave a neutral form over 0.1 eV (4% of a typical gap) below the other first starts' in 1.0%, and such a form of another defect in 2.4%. That test covered only neutral states. r²SCAN+rVV10 relaxed the lowest few at each charge in the main cell of 108 sites at Γ, and HSE06, which has no dispersion here, relaxed the lowest few of those, and each charge's shape at the next. r²SCAN+rVV10 also tried HSE06's lowest. rev-vdW-DF2 relaxed only r²SCAN+rVV10's lowest, or failing that HSE06's. Each of these three functionals has its own lattice, which is held. Forces were brought under 0.025 eV/Å. The charges from −2 to +2 were tried. The screened hybrid is a single point on HSE06's structure. It is r²SCAN with a share of exact exchange that follows the sheet's calculated screening, from 13% at short range to 100% at long range. Spin–orbit coupling is only in the values that name it, which are single points with any moment along the normal. Each listed charge's lowest state in the main cell was tested by our DFT code's search for lower electronic states. A charged cell is corrected to a lone defect by our own form of the dielectric-slab correction (after Komsa and others, Phys. Rev. X 4, 031044), with r²SCAN+rVV10's static polarisabilities and the far atoms' potentials.", "lab_check_and_known_error": "This kind missed its lab check for levels, sites and ionisation energies, and passed it for the type of doping. The levels were measured by tunnelling in Mo and W dichalcogenides on substrates, while these sheets are free, and are themselves uncertain by 0.1 to 0.35 eV. With spin–orbit shifts added, HSE06's one-electron levels missed 21 measured depths by 0.30 eV on average (14% of the gap, against a mark of 10%), mostly by being shallower, and ordered 87% of clearly different pairs rightly. Its charge transition levels missed 12 by 0.29 eV (15%), the screened hybrid's by 0.27 (14%), and both ordered only 55% rightly. HSE06 had the measured type of doping in 24 of 26 cases, and the site, shape or spin in 10 of 14, some of them measured on thicker crystals, and two hosts' ionisation energies missed by 3% on average. Before doubtful measurements were set aside those were 25 of 29, 10 of 15 and, for three hosts, 6%. No formation energy was checked against a measurement. In r²SCAN+rVV10, and mostly in Mo and W dichalcogenides, a cell about twice as large moved formation energies and levels by 0.02 eV on average (under 1% of the mean energy or gap), though a shallow carrier's can move by 0.2. In that functional VASP repeated 49 formation energies to 0.02 eV on average (0.7% of their mean size), and 99 levels to under 0.01 eV (0.3% of the gap). In 59 cases from across this kind, a search with three times the starts found an HSE06 state that was over 0.1 eV lower (4% of a typical gap) at 10 of 195 charges, by up to 0.85 eV, though at none in a Mo or W dichalcogenide.", "definitions": "A defect counts as named while its guests stay near their sites and no other atom leaves its own by most of a bond. Other defects of the same atoms, such as swaps, weren't searched in full. Charge transition levels are thermodynamic, between the lowest shapes and spins found at each charge, and include the weakly screened energy of charging a sheet in vacuum. Of the band gaps, only the screened hybrid's and G₀W₀'s have that energy too, so a level just beyond another method's edge (a negative depth) can be inside a free sheet's gap. The screened hybrid's depths can be a few tenths of an eV too large, as its gap is mostly wider than G₀W₀'s and lacks spin–orbit coupling. A substrate or a dielectric would narrow the gap, and make donors and acceptors shallower. A carrier spreads over the cell if its mean weight on the outer half of the atoms is over 60% of that on all. A charge that is only such a carrier isn't counted, and a method that doesn't hold a charge has no value for its levels. A defect that is positive at mid-gap acts as a donor, and one that is negative as an acceptor, while a neutral one may still be a deep trap. There two charges are given where a level lies within 0.1 eV, and a neutral defect's spread carrier counts as given up. The screening length is 2π times the in-plane polarisability. One-electron levels are Kohn–Sham eigenvalues above that method's valence band, aligned by the far atoms with no charge correction. They're among the ten bands on either side of the last filled one, less those that spread over the cell. Without spin or spin–orbit coupling each holds two electrons. HSE06's solid reservoirs have r²SCAN+rVV10's cells, which are scaled to its own minimum unless they hold layers, chains or molecules. In a limit that is rich in one of the host's elements, the monolayer sets the other's, and no further compound is considered. A method in which the monolayer is unstable against its elements has no such limits. Heights count from the bent sheet, and nearest atoms are in Å from the defect's middle, with z along the normal. Moments are Hirshfeld's. A small v is a vacancy.", "notes": ["In HSE06 and r²SCAN+rVV10 neutral Ta_S is metastable, since the same atoms are lower as another defect, which is described at the end. No barrier between them was calculated, and no other neutral value is of that form.", "Ta_S(-1) is counted, in r²SCAN+rVV10 and the runs that start from it, with a net spin of 0 μB.", "At the charge +2 the atoms ended as another defect than HSE06's, or didn't settle, in rev-vdW-DF2, so those values are left out.", "In HSE06 the level to the charge -2 lies well inside the conduction band, and isn't listed.", "The charge +3 wasn't tried, and may be stable too.", "In HSE06 the charge -1 is stable over less than 0.15 eV, which is within the method's error."], "host_values": {"lattice_constants_Å": {"HSE06": [3.66], "r²SCAN+rVV10": [3.655], "rev-vdW-DF2": [3.683]}, "bonds_in_HSE06_Å": {"Sn–S": [2.56]}, "band_gap_eV": {"HSE06": 2.52, "screened hybrid": 3.58, "r²SCAN+rVV10": 1.95, "rev-vdW-DF2": 1.48, "r²SCAN+rVV10 with spin–orbit coupling": 1.96, "G₀W₀ from r²SCAN, on HSE06's structure": 3.38}, "valence_band_from_the_vacuum_eV": {"HSE06": -7.44, "screened hybrid": -8.03, "r²SCAN+rVV10": -7.11, "rev-vdW-DF2": -6.95, "r²SCAN+rVV10 with spin–orbit coupling": -7.11}, "static_screening_length_in_r²SCAN+rVV10_Å": 46.2, "carriers_trapped_by_the_perfect_sheet": {"about": "In the same cells and methods, the sheet with no defect was searched for a pair of holes or of electrons that traps itself, from joined atoms and broken bonds, and in HSE06 for a single carrier, from a few distortions. A positive depth means that they are lower trapped than in the band, and a negative one that the state is metastable. No barrier to trapping was calculated, and none of this was checked against a measurement.", "states": [{"carriers": "two holes", "structure_in_HSE06": "Of the host's atoms, these have drawn together: S–S from 3.66 to 2.11 Å. Of the host's atoms, these have drawn apart: S–Sn from 2.56 to 3.73 Å and S–Sn from 2.56 to 3.74 Å. The sheet bends by 0.2 Å across the cell.", "transition": "(+2/0)", "above_the_valence_band_eV": {"HSE06": 0.08, "screened hybrid": 0.51, "r²SCAN+rVV10": -0.37}}]}, "formation_energy_eV_per_formula_unit": {"HSE06": -1.36, "r²SCAN+rVV10": -1.38, "rev-vdW-DF2": -1.11}}, "formation_energy_when_neutral_eV": {"caution": "Some of these results are doubtful; see the notes after them.", "from bcc Ta and α-S": {"HSE06": 3.56, "r²SCAN+rVV10": 3.83, "rev-vdW-DF2": 3.1}, "on the two limits": "They are lower bounds, since a guest's own compounds with the host's elements may form first, which can raise them by several eV.", "Sn-rich, with Ta from bcc Ta": {"HSE06": 2.88, "r²SCAN+rVV10": 3.14, "rev-vdW-DF2": 2.54}, "S-rich, with Ta from bcc Ta": {"HSE06": 3.56, "r²SCAN+rVV10": 3.83, "rev-vdW-DF2": 3.1}, "notes_on_the_results": {"caution": ["At the charge 0 the same atoms were 3.1 eV lower as another defect, in HSE06, which isn't counted."]}}, "charge_with_the_Fermi_level_at_mid_gap": {"HSE06": "+1", "screened hybrid": "+1", "r²SCAN+rVV10": "+1", "rev-vdW-DF2": "+1"}, "charges_stable_within_the_gap": {"HSE06": [2, 1, 0, -1], "screened hybrid": [2, 1, 0, -1]}, "charge_transition_levels": [{"transition": "(+2/+1)", "caution": "Some of these results are doubtful; see the notes after them.", "from_the_vacuum_eV": {"HSE06": -6.95, "screened hybrid": -6.95, "r²SCAN+rVV10": -7.0, "r²SCAN+rVV10 with spin–orbit coupling": -7.0}, "above_the_valence_band_eV": {"HSE06": 0.49, "screened hybrid": 1.07, "r²SCAN+rVV10": 0.11, "r²SCAN+rVV10 with spin–orbit coupling": 0.11}, "below_the_conduction_band_eV": {"HSE06": 2.03, "screened hybrid": 2.51, "r²SCAN+rVV10": 1.84, "r²SCAN+rVV10 with spin–orbit coupling": 1.84}, "notes_on_the_results": {"caution": ["At the charge +2 the same atoms were 1.6 eV lower as another defect, in HSE06, which isn't counted."]}}, {"transition": "(+1/0)", "caution": "Some of these results are doubtful; see the notes after them.", "from_the_vacuum_eV": {"HSE06": -5.87, "screened hybrid": -5.99, "r²SCAN+rVV10": -5.97, "rev-vdW-DF2": -6.02, "r²SCAN+rVV10 with spin–orbit coupling": -5.97}, "above_the_valence_band_eV": {"HSE06": 1.57, "screened hybrid": 2.04, "r²SCAN+rVV10": 1.14, "rev-vdW-DF2": 0.92, "r²SCAN+rVV10 with spin–orbit coupling": 1.14}, "below_the_conduction_band_eV": {"HSE06": 0.95, "screened hybrid": 1.55, "r²SCAN+rVV10": 0.81, "rev-vdW-DF2": 0.56, "r²SCAN+rVV10 with spin–orbit coupling": 0.81}, "notes_on_the_results": {"caution": ["At the charge 0 the same atoms were 3.1 eV lower as another defect, in HSE06, which isn't counted."]}}, {"transition": "(0/-1)", "caution": "Some of these results are doubtful; see the notes after them.", "from_the_vacuum_eV": {"HSE06": -5.05, "screened hybrid": -5.13, "r²SCAN+rVV10": -5.12, "rev-vdW-DF2": -5.38, "r²SCAN+rVV10 with spin–orbit coupling": -5.12}, "above_the_valence_band_eV": {"HSE06": 2.39, "screened hybrid": 2.89, "r²SCAN+rVV10": 1.99, "rev-vdW-DF2": 1.56, "r²SCAN+rVV10 with spin–orbit coupling": 1.99}, "below_the_conduction_band_eV": {"HSE06": 0.13, "screened hybrid": 0.69, "r²SCAN+rVV10": -0.04, "rev-vdW-DF2": -0.08, "r²SCAN+rVV10 with spin–orbit coupling": -0.04}, "notes_on_the_results": {"caution": ["At the charge -1, r²SCAN+rVV10 has another shape or spin than HSE06, and rev-vdW-DF2 starts from that. At the charge 0 the same atoms were 3.1 eV lower as another defect, in HSE06, which isn't counted. At the charge -1 the same atoms were 2.0 eV lower as another defect, in r²SCAN+rVV10's rough search, which isn't counted."]}}], "agreement_of_the_methods": "HSE06, r²SCAN+rVV10 and rev-vdW-DF2 agree on the sign of the formation energy from the elements, and span 0.73 eV, or 19% of the largest. HSE06, screened hybrid, r²SCAN+rVV10 and rev-vdW-DF2 agree on its charge at mid-gap. From the vacuum, the 3 functionals' (+2/+1) levels span 0.05 eV, or 2% of HSE06's gap. From the vacuum, the 4 functionals' (+1/0) levels span 0.15 eV, or 6% of HSE06's gap. From the vacuum, the 4 functionals' (0/-1) levels span 0.33 eV, or 13% of HSE06's gap.", "states": [{"charge": 2, "method": "HSE06", "net_spin_μB": 1, "structure": "One Ta lies 0.36 Å beyond the sheet's outer plane of atoms, bridging two atoms, with 2 S at 2.25 and 2.27 Å and 2 Sn at 2.69 and 3.25 Å. A site of S is empty, and around it Sn–Sn is 3.62, 3.89 and 3.91 Å, against 3.66 Å in the perfect sheet. Of the host's atoms, these have drawn apart: S–Sn from 2.56 to 3.05 Å, S–Sn from 2.56 to 3.30 Å and S–Sn from 2.56 to 3.46 Å. The sheet bends by 0.4 Å across the cell.", "largest_moments_μB": ["Ta 0.87"], "Bader_charges_e": ["Ta +1.41"], "one_electron_levels_in_the_gap_eV": {"HSE06": ["0.36: up, filled, 65% on S, 22% on Sn, 13% on Ta", "1.04: up, filled, 63% on Ta, 29% on S, 9% on Sn", "2.21: up, empty, 57% on S, 30% on Sn, 13% on Ta", "2.31: up, empty, 54% on S, 27% on Sn, 19% on Ta", "2.50: up, empty, 55% on S, 30% on Sn, 15% on Ta", "0.42: down, filled, 64% on S, 25% on Sn, 11% on Ta", "2.27: down, empty, 59% on S, 32% on Sn, 9% on Ta", "2.38: down, empty, 62% on S, 32% on Sn, 7% on Ta"], "r²SCAN+rVV10 with spin–orbit coupling": ["0.32 (×2): filled", "1.00: filled", "1.59: empty", "1.65: empty", "1.69: empty", "1.77: empty", "1.90: empty"]}, "charge_correction_eV": 2.5, "nearest_atoms": ["Ta -0.80 0.36 1.61", "Sn 0.73 -2.26 0.44", "S -2.92 -0.42 1.63", "S -0.91 2.62 1.51", "Sn -0.98 0.56 -1.07", "Sn 2.91 0.78 -0.65", "S 2.55 2.58 1.04", "S 2.55 -1.45 -1.48", "S 2.71 -3.41 1.63", "S 4.42 -0.20 1.21", "S -1.30 -3.56 1.53"]}, {"charge": 1, "method": "HSE06", "net_spin_μB": 0, "structure": "One Ta lies 0.24 Å outwards and 1.26 Å sideways from a site of S, with 2 S at 2.24 Å and 3 Sn at 2.72 and 3.13 (×2) Å. Of the host's atoms, these have drawn apart: S–Sn from 2.56 to 3.22 Å (×2) and S–Sn from 2.56 to 3.26 Å (×2). The sheet bends by 0.3 Å across the cell.", "Bader_charges_e": ["Ta +1.44"], "one_electron_levels_in_the_gap_eV": {"HSE06": ["0.06: filled, 92% on S, 8% on Sn", "0.45: filled, 65% on S, 20% on Sn, 15% on Ta", "0.86: filled, 63% on S, 25% on Sn, 12% on Ta", "2.28: empty, 56% on S, 30% on Sn, 14% on Ta", "2.48: empty, 47% on S, 29% on Ta, 24% on Sn"], "r²SCAN+rVV10 with spin–orbit coupling": ["0.05 (×2): filled", "0.37 (×2): filled", "0.77 (×2): filled", "1.66 (×2): empty", "1.80 (×2): empty", "1.88 (×2): empty"]}, "charge_correction_eV": 0.65, "nearest_atoms": ["Ta -0.54 0.32 1.50", "S -2.65 -0.46 1.46", "S -0.93 2.53 1.45", "Sn 0.55 -2.31 0.18", "Sn 2.27 0.67 0.18", "Sn -1.09 0.63 -1.15", "S 2.43 -1.41 -1.38", "S 2.38 -3.48 1.61", "S 4.20 -0.32 1.60", "S 2.40 3.07 1.42", "S -1.46 -3.61 1.43"], "next_states_found": [{"higher_by_eV": {"HSE06": 0.46}, "net_spin_μB": 2, "structure": "One Ta lies 0.35 Å beyond the sheet's outer plane of atoms, bridging two atoms, with 2 S at 2.32 and 2.34 Å and 2 Sn at 2.68 and 3.22 Å. A site of S is empty, and around it Sn–Sn is 3.57, 3.82 and 3.88 Å, against 3.66 Å in the perfect sheet. Of the host's atoms, these have drawn apart: S–Sn from 2.56 to 3.29 Å and S–Sn from 2.56 to 3.32 Å. The sheet bends by 0.4 Å across the cell."}]}, {"charge": 0, "method": "HSE06", "net_spin_μB": 1, "structure": "One Sn lies 1.12 Å along the normal and 0.17 Å sideways from a site of Sn, with 3 S at 2.42 (×2) and 2.47 Å and 1 Ta at 2.71 Å. From it, that site's other neighbours are 2 S at 3.22 Å. One Ta lies 0.06 Å outwards and 1.35 Å sideways from a site of S, with 2 S at 2.32 Å and 3 Sn at 2.71 and 3.11 (×2) Å. Those two sites are 2.56 Å apart. The sheet bends by 0.2 Å across the cell.", "largest_moments_μB": ["Ta 0.66"], "Bader_charges_e": ["Sn +1.25", "Ta +1.29"], "one_electron_levels_in_the_gap_eV": {"HSE06": ["0.01: up, filled, 69% on S, 18% on Ta, 12% on Sn", "0.04: up, filled, 82% on S, 9% on Sn, 8% on Ta", "0.43: up, filled, 65% on S, 20% on Sn, 15% on Ta", "0.85: up, filled, 63% on S, 24% on Sn, 13% on Ta", "1.35: up, filled, 43% on Ta, 41% on S, 16% on Sn", "2.37: up, empty, 48% on S, 28% on Ta, 24% on Sn", "0.11: down, filled, 61% on S, 24% on Ta, 15% on Sn", "0.51: down, filled, 63% on S, 22% on Sn, 15% on Ta", "0.91: down, filled, 63% on S, 26% on Sn, 11% on Ta", "2.31: down, empty, 55% on S, 30% on Sn, 15% on Ta"], "r²SCAN+rVV10 with spin–orbit coupling": ["0.04 (×2): filled", "0.07 (×3): filled", "0.38: filled", "0.45: filled", "0.79: filled", "0.83: filled", "1.26: filled", "1.73: empty", "1.79: empty"]}, "nearest_atoms": ["Sn -0.73 0.42 -1.31", "Ta -0.22 0.13 1.34", "S -0.66 2.40 1.23", "S -2.41 -0.63 1.23", "Sn 0.90 -2.50 0.11", "Sn 2.61 0.47 0.10", "S 1.09 1.82 -2.09", "S -1.04 -1.85 -2.09", "S -2.83 1.64 -1.78", "S 2.74 -3.68 1.55", "S 4.56 -0.53 1.55", "S 2.82 -1.63 -1.44", "Sn -2.69 3.68 -0.18", "Sn -4.53 0.50 -0.18", "Sn 1.08 3.69 -0.29", "Sn -2.66 -2.78 -0.29", "S -1.08 -3.81 1.38", "S 2.76 2.85 1.38"]}, {"charge": -1, "method": "HSE06", "net_spin_μB": 2, "structure": "One Sn lies 1.19 Å along the normal and 0.20 Å sideways from a site of Sn, with 3 S at 2.42 (×2) and 2.51 Å and 1 Ta at 2.68 Å. From it, that site's other neighbours are 2 S at 3.32 and 3.35 Å. One Ta lies 1.43 Å from the sheet's middle plane, with 2 S at 2.35 Å and 3 Sn at 2.68 and 3.09 (×2) Å. A site of S is empty, and around it Sn–Sn is 3.40 Å, against 3.66 Å in the perfect sheet. Those two sites are 2.56 Å apart. Of the host's atoms, these have drawn apart: S–Sn from 2.56 to 3.10 Å and S–Sn from 2.56 to 3.13 Å. The sheet bends by 0.3 Å across the cell.", "largest_moments_μB": ["Ta 1.25", "Sn 0.05", "Sn 0.05"], "Bader_charges_e": ["Sn +1.17", "Ta +1.20"], "one_electron_levels_in_the_gap_eV": {"HSE06": ["0.09: up, filled, 88% on S, 9% on Sn", "0.13: up, filled, 92% on S, 8% on Sn", "0.20: up, filled, 64% on S, 21% on Ta, 14% on Sn", "0.54: up, filled, 63% on S, 21% on Sn, 16% on Ta", "0.91: up, filled, 65% on S, 25% on Sn, 11% on Ta", "1.44: up, filled, 59% on Ta, 28% on S, 12% on Sn", "1.79: up, filled, 46% on S, 33% on Ta, 22% on Sn", "0.13 (×2): down, filled, 92% on S, 8% on Sn", "0.43: down, filled, 62% on S, 20% on Ta, 19% on Sn", "0.67: down, filled, 60% on S, 24% on Sn, 15% on Ta", "0.99: down, filled, 64% on S, 27% on Sn, 9% on Ta"], "r²SCAN+rVV10 with spin–orbit coupling": ["0.08 (×4): filled", "0.12 (×2): filled", "0.45 (×2): filled", "0.88 (×2): filled", "1.55 (×2): filled"]}, "charge_correction_eV": 0.55, "nearest_atoms": ["Sn -0.70 0.40 -1.37", "Ta -0.26 0.15 1.27", "Sn 0.92 -2.49 0.19", "S -2.46 -0.65 1.25", "Sn 2.61 0.45 0.16", "S -0.67 2.47 1.26", "S -1.05 -1.86 -2.16", "S 1.09 1.84 -2.15", "S -2.84 1.64 -1.77", "S 2.85 -1.65 -1.40", "Sn -2.66 3.65 -0.15", "Sn -4.50 0.48 -0.15", "S 4.59 -0.54 1.58", "S 2.77 -3.71 1.59", "Sn 1.05 3.65 -0.30", "Sn -2.63 -2.74 -0.31", "S 2.78 2.87 1.40", "S -1.10 -3.84 1.40"], "next_states_found": [{"higher_by_eV": {"HSE06": 0.05}, "net_spin_μB": 0, "structure": "One Sn lies 1.17 Å along the normal and 0.16 Å sideways from a site of Sn, with 3 S at 2.42 (×2) and 2.46 Å and 1 Ta at 2.73 Å. From it, that site's other neighbours are 2 S at 3.19 Å. One Ta lies 1.35 Å sideways from a site of S, with 2 S at 2.29 Å and 3 Sn at 2.73 and 3.08 (×2) Å. Those two sites are 2.56 Å apart. The sheet bends by 0.2 Å across the cell."}]}], "lowest_neutral_shapes_of_the_search": [{"method": "r²SCAN+rVV10, roughly, in the small cell", "above_the_lowest_eV": 0.0, "net_spin_μB": 1, "structure": "One Ta lies 0.17 Å outwards and 1.37 Å sideways from a site of S, with 2 S at 2.32 Å and 3 Sn at 2.70 and 3.11 (×2) Å. Of the host's atoms, these have drawn apart: S–Sn from 2.57 to 3.25 Å and S–Sn from 2.57 to 3.26 Å. The sheet bends by 0.2 Å across the cell."}, {"method": "r²SCAN+rVV10, roughly, in the small cell", "above_the_lowest_eV": 0.06, "net_spin_μB": 1, "structure": "One Sn lies 1.59 Å along the normal and 0.44 Å sideways from a site of Sn, with 3 S at 2.37, 2.43 and 2.54 Å and 1 Ta at 2.64 Å. From it, that site's other neighbours are 2 S at 3.12 and 3.96 Å. One Ta lies 0.76 Å along the normal and 0.78 Å sideways from a site of Sn, with 3 S at 2.39, 2.42 and 2.63 Å and 4 Sn at 2.64, 2.93, 3.15 and 3.55 Å. A site of S is empty, and around it Sn–Sn is 3.33 Å, against 3.66 Å in the perfect sheet. Those two sites are 2.56 Å apart. Of the host's atoms, these have drawn apart: S–Sn from 2.57 to 3.23 Å. The sheet bends by 0.2 Å across the cell."}, {"method": "r²SCAN+rVV10, roughly, in the small cell", "above_the_lowest_eV": 0.36, "net_spin_μB": 1, "structure": "One Sn lies 1.14 Å along the normal and 0.12 Å sideways from a site of Sn, with 3 S at 2.44 and 2.46 (×2) Å and 1 Ta at 2.70 Å. From it, that site's other neighbours are 2 S at 3.23 and 3.30 Å. One Ta lies 1.30 Å sideways from a site of S, with 3 S at 2.39, 2.48 and 2.74 Å and 4 Sn at 2.70, 2.92, 3.24 and 3.59 Å. Those two sites are 2.57 Å apart. Of the host's atoms, these have drawn apart: S–Sn from 2.57 to 3.39 Å. The sheet bends by 0.2 Å across the cell."}, {"method": "r²SCAN+rVV10, roughly, in the small cell", "above_the_lowest_eV": 0.59, "net_spin_μB": 3, "structure": "One Ta lies 0.19 Å beyond the sheet's outer plane of atoms, bridging two atoms, with 2 S at 2.29 and 2.36 Å and 3 Sn at 2.68, 3.13 and 3.50 Å. A site of S is empty, and around it Sn–Sn is 3.52, 3.61 and 3.65 Å, against 3.66 Å in the perfect sheet. Of the host's atoms, these have drawn apart: S–Sn from 2.57 to 3.27 Å and S–Sn from 2.57 to 3.41 Å. The sheet bends by 0.2 Å across the cell."}], "the_same_neutral_atoms_as_another_defect": {"lower_by_eV": {"HSE06": 3.09, "r²SCAN+rVV10": 3.11}, "method": "HSE06", "net_spin_μB": 1, "structure": "One Ta lies 1.31 Å from the sheet's middle plane, in line with a site of S on the sheet's far side along the normal, with 3 S at 2.33 Å and 3 Sn at 2.79 Å. A site of S is empty, and around it Sn–Sn is 3.93 Å, against 3.66 Å in the perfect sheet. Of the host's atoms, these have drawn apart: S–Sn from 2.56 to 3.16 Å (×3) and S–Sn from 2.56 to 3.17 Å (×3)."}, "run_times": ["r²SCAN+rVV10 single point in our DFT code (36 atoms): 12 s on 4 vCPUs (AMD EPYC).", "r²SCAN+rVV10 rough relaxations of the search, up to eight in turn, in our DFT code, 18 runs (36 atoms): 49 to 1,749 s each on 4 vCPUs (AMD EPYC 9755).", "relaxations with a learned potential, and not DFT (36 atoms): 9 s on one shared H100.", "r²SCAN+rVV10 single point in our DFT code, 7 runs (108 atoms): 27 to 170 s each on 16 vCPUs (AMD EPYC, AMD EPYC 9755).", "r²SCAN+rVV10 relaxation in our DFT code, 15 runs (108 atoms): 143 to 1,150 s each on 16 vCPUs (AMD EPYC 9755, Intel Xeon 6975P-C).", "HSE06 single point in our DFT code (108 atoms): 14 s on one H100.", "HSE06 relaxation in our DFT code, 16 runs (108 atoms): 13 to 62 s each on one H100.", "r²SCAN+rVV10 search for a lower electronic state in our DFT code, 6 runs (108 atoms): 290 to 673 s each on 16 vCPUs (AMD EPYC 9755).", "HSE06 search for a lower electronic state in our DFT code, 7 runs (108 atoms): 29 to 65 s each on one H100.", "screened hybrid single point in our DFT code (108 atoms): 26 s on one H200.", "screened hybrid single point with a search for a lower electronic state in our DFT code, 5 runs (108 atoms): 37 to 114 s each on one H100.", "rev-vdW-DF2 single point in our DFT code (108 atoms): 23 s on 16 vCPUs (AMD EPYC).", "rev-vdW-DF2 relaxation with a search for a lower electronic state in our DFT code, 5 runs (108 atoms): 138 to 776 s each on 16 vCPUs (AMD EPYC 9755).", "r²SCAN+rVV10 spin–orbit single point in our DFT code (108 atoms): 13 s on one H200.", "r²SCAN+rVV10 spin–orbit single point with a search for a lower electronic state in our DFT code, 5 runs (108 atoms): 16 to 37 s each on one H100."]}